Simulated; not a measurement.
{"formula": "Rb3LaNp2Te6", "space_group": "C2/m", "property": "Mössbauer parameters", "of": {"nucleus": "237Np"}, "method": {"name": "r²SCAN+rVV10", "program": "dft", "known_error": "In our tests its isomer shifts missed 6 measured ones by 6 mm/s on average, of a range of 92."}, "notes": ["The parameters are for atoms at rest. They are calculated with harder PAW data than usual. Velocities are for the γ ray of 59.54 keV. The coupling is eQVzz, for the ground level's tabulated quadrupole moment Q of +3886 mb (Stone, IAEA, INDC(NDS)-0833, 2021).", "The isomer shift is against NpAl₂, from the density at the nucleus by a straight line that is fitted to the measured shifts of 6 sites. So few sites, of which only one is in a metal, make the known error itself unsure. The one of Np(VI) was missed by 16 mm/s when it was left out of the fit. We haven't compared this nucleus's calculated couplings with measured ones.", "Spin–orbit coupling is left out, which can move the gradients at and beside Np and Te. In our tests it moved some heavy elements' by next to nothing, and Bi's in Bi₂Se₃ by over half.", "The gradients are those of the magnetic state, whose order, uneven filling of the orbitals or slight distortion can give a site a gradient or an asymmetry that the structure's symmetry forbids.", "The remaining notes are on the crystal's structure and ground state.", "A partly filled 5f shell has several states in r²SCAN, and a calculation can end in one that is up to 0.1 eV per atom above the lowest, with another gap and another ranking of the magnetic orders.", "The ground state's moments on neptunium are the spins alone, without the orbital moments that spin–orbit coupling brings. The real moments on neptunium, and their order, may be quite different, or they may vanish.", "Spin–orbit coupling, which is left out, splits the 5f bands of neptunium, and may change the band gap markedly.", "With moments on an open 5f shell, the gap in r²SCAN+rVV10 was typically one to two thirds of HSE06's in our tests, both without spin–orbit coupling, which may narrow them.", "r²SCAN+rVV10 can choose the wrong magnetic order, or give one to a crystal that really has none."], "caution": "The crystal's structure or ground state is in some doubt; see the notes after the results.", "values": {"sites": {"Np": {"isomer_shift_mm_per_s": 24, "quadrupole_coupling_mm_per_s": null}}}, "structure": {"cell": {"a": 8.038, "b": 13.952, "c": 8.845, "beta": 107.77}, "sites": [["Rb", "2a", 0, 0, 0], ["Rb", "4g", 0, 0.335, 0], ["La", "2d", 0, 0.5, 0.5], ["Np", "4h", 0, 0.1669, 0.5], ["Te", "4i", 0.2301, 0, 0.707], ["Te", "8j", 0.2385, 0.3311, 0.708]], "relaxed_in": "r²SCAN+rVV10", "starting_structure": "a calculated one from the Alexandria database"}, "ground_state": {"method": "r²SCAN+rVV10", "program": "dft", "energy_above_hull_meV_per_atom": 1, "magnetic_order": "ferromagnetic", "kind_of_order_is_decided_in_this_method": false}, "notes_on_the_results": {"notes": ["At Np the calculation gives a quadrupole coupling eQVzz of +10.66 mm/s, from Vzz = +5.45 at 57° to its shortest bond (to Te) and η = 0.11, with Vzz in 10²¹ V/m².", "No quadrupole coupling is given as a value, since the f shell may be partly filled, and this calculation can't be relied on for which of its orbitals are filled.", "No hyperfine field is given, since at Np it usually comes mostly from the 5f electrons' orbital moment, which needs spin–orbit coupling.", "The remaining notes are on the crystal's structure and ground state.", "The magnetic order is undecided, since the states that were compared may fill their orbitals differently.", "The gap depends on the magnetic order: on the k-points of the final runs in r²SCAN+rVV10, an order with opposed spins at +2.4 meV per Np has a gap about 0.3 eV wider than the given order's."]}, "run_times": {"this_property": ["r²SCAN+rVV10 single point with electric field gradients (12 atoms, 96 k-points, spin-polarised, 800 eV cutoff): 3.4 min on 16 vCPUs (Intel Xeon)."]}}